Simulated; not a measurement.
{"formula": "Ti5Sn3", "space_group": "P6_3/mcm", "property": "relaxed structure and formation energy", "method": {"name": "r²SCAN", "program": "dft", "known_error": "On alloys and other crystals with few anions or none in our tests, it missed measured formation enthalpies by 0.05 eV per atom and volumes by 1.5% on average."}, "notes": ["A learned potential took the relaxation's first steps, and DFT finished it. No distortion of lower symmetry was looked for, except any that an order of spins or orbitals brings, so the crystal may be unstable against one.", "The values with spin–orbit coupling rest on a further run, with no atom moved. All the others leave it out.", "The hull is built from a list of measured and predicted phases of these elements, in the same method. Most of those were relaxed by a learned potential and then loosely by DFT, which in a few left the potential's cell as it was.", "In our tests the cohesive energies of 22 transition metals missed by 0.4 eV per atom on average, and a compound carries its elements' errors in proportion.", "The states at the Fermi level are averaged over about 0.1 eV.", "A label such as Ti1 counts that element's sites, in the structure's order.", "The formation energy is relative to ω-Ti (lower in r²SCAN than its usual form) and grey Sn.", "Our list of phases has no other structure of this formula, so none was compared.", "r²SCAN puts grey tin, the reference for Sn, about 0.1 eV per atom too far below white tin, the metal (against the real difference in Mehl et al., arXiv:2010.07168). So a metal's formation energy can be about 0.1 eV too high for each Sn atom, as our fit to measured intermetallics also finds, with a wide scatter. That changes its energy above the hull only where elemental Sn is a competing phase."], "values": {"formation_energy_eV_per_atom": -0.388, "energy_above_hull_meV_per_atom": 0, "cohesive_energy_eV_per_atom": 4.54, "band_gap_eV": 0.0, "states_at_fermi_level_per_eV_per_atom": 0.67, "unenhanced_sommerfeld_coefficient_mJ_per_K2_per_mol_of_atoms": 1.59, "density_g_per_cm3": 6.51, "volume_Å3_per_atom": 18.98, "magnetic_order": "none", "formation_energy_with_spin_orbit_eV_per_atom": -0.389, "band_gap_with_spin_orbit_eV": 0.0, "states_at_fermi_level_with_spin_orbit_per_eV_per_atom": 0.68, "dimensions_of_bonding": 3, "is_polar": false, "nearest_neighbours_Å": {"Ti–Ti": 2.71, "Ti–Sn": 2.75}, "neighbours": {"Ti1": "8 Ti (2 at 2.71 and 6 at 3.38 Å) and 6 Sn at 2.83 Å", "Ti2": "5 Sn (2 at 2.75, 1 at 2.93 and 2 at 2.96 Å) and 10 Ti (4 at 3.35, 4 at 3.38 and 2 at 3.40 Å)", "Sn": "9 Ti at 2.75 to 2.96 Å and 2 Sn at 3.23 Å"}, "lowest_mixture_of_other_formulas": [{"formula": "Ti2Sn", "space_group": "P6_3/mmc", "share_of_atoms": 0.656, "formation_energy_eV_per_atom": -0.382, "structure_is_from": "the Materials Project"}, {"formula": "Ti6Sn5", "space_group": "P6_3/mmc", "share_of_atoms": 0.344, "formation_energy_eV_per_atom": -0.397, "structure_is_from": "the Materials Project"}], "energy_above_that_mixture_meV_per_atom": 0}, "measured": ["Measured at an unlisted temperature: a = 8.049 Å and c = 5.454 Å (Journal of Metals 3, 772, 1951; COD 1541129). The relaxed volume is 0.7% smaller. In the measured cell, the relaxed fractional coordinates put every atom within 0.12 Å of its measured place.", "Measured: volume 19.13 Å³/atom (diffraction)."], "structure": {"cell": {"a": 8.04, "c": 5.426}, "sites": [["Ti", "4d", "1/3", "2/3", 0], ["Ti", "6g", 0.2441, 0, 0.25], ["Sn", "6g", 0.6088, 0, 0.25]], "relaxed_in": "r²SCAN", "before_relaxation": {"source": "a measured one from the Crystallography Open Database", "space_group": "P6_3/mcm", "cell": {"a": 8.049, "c": 5.454}, "sites": [["Ti", "4d", "1/3", "2/3", 0], ["Ti", "6g", 0.23, 0, 0.25], ["Sn", "6g", 0.6, 0, 0.25]]}}, "notes_on_the_results": {"notes": ["The relaxed crystal is itself among the listed phases, one from the Materials Project, and the Materials Project or the COD lists a sample in its space group.", "No lower state came from starting with parallel or opposed spins."]}, "run_times": {"relaxation_and_ground_state": ["r²SCAN single point, 10 runs (16 atoms): from 12 s (252 k-points, light settings) to 1.9 min (175 k-points, spin-polarised, light settings) on 4 vCPUs, summing to 8.0 min.", "r²SCAN single point, 3 runs (spin-polarised, light settings): from 18 s (16 atoms, 175 k-points) to 2.8 min (32 atoms, 100 k-points) on 16 vCPUs (AMD EPYC), summing to 4.8 min.", "r²SCAN relaxation (16 atoms, 175 k-points, 4 steps): 16 s on 16 vCPUs (AMD EPYC).", "r²SCAN single point with band energies (16 atoms, 200 k-points, bands at 78 k-points): 20 s on 16 vCPUs (Intel Xeon).", "r²SCAN single point with density of states (16 atoms, 96 k-points, 768-point k-mesh for the density of states): 7 s on 16 vCPUs (AMD EPYC).", "r²SCAN+SOC single point with density of states (16 atoms, 96 k-points, 768-point k-mesh for the density of states): 2.0 min on 16 vCPUs (AMD EPYC).", "Together these used 2.5 vCPU-hours."]}}